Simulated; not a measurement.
{"formula": "Ce2C2Cl", "space_group": "C2/c", "property": "orbital make-up of the electronic states", "method": {"name": "r²SCAN, with Löwdin's projections of the states", "program": "our DFT code", "known_error": "In our tests on 61 crystals, our DFT code and VASP agreed within 0.05 eV on a centre and 1 point on a share nine times in ten, but another choice of orbitals often changes a share by 10 to 60% of itself, and typically moves a centre by 0.1 eV, or by 0.3 for an early metal's d and 0.7 for a metal's p."}, "notes": ["Our DFT code projects the states on free atoms' orbitals, made orthogonal by Löwdin's method, and our own script averages over energy, so counts and shares are approximate.", "A shell's centre is the mean energy of the middle 80% of its filled states, over all its element's atoms, and its marks are the means around their 10% and 90% points. Its count includes its share of the bonds, so a formally empty shell has one too.", "Energies are from the Fermi level, and states are counted down to −12 eV, or −17 for Ce 5d, C 2p and Cl 3p. A shell may have gaps between its marks, so its centre is a mean and needn't be a level. Weight in a distant band can pull a mark far out, and the centre too.", "Densities of states are of both spins, and are converged to about 5%, except beside narrow peaks and in dips. Those at the Fermi level are averaged over about 0.1 eV, so beside a steep edge they take in its tail.", "The rest of the states lies in shells that aren't named, such as most elements' outer s, or in no orbital, as between the atoms. Most metals' empty p shells aren't projected on, so their neighbours' counts and shares take in part of that weight.", "The d shell of Ce is wide enough to take in part of the neighbours' states, so its weight in the filled states and at the Fermi level can be too high.", "These states are calculated without spin–orbit coupling, which would split Ce 4f.", "The remaining notes are on the crystal's structure and ground state.", "r²SCAN leaves the 4f electron of trivalent Ce at the Fermi level, which can make an insulator a metal. A partly filled 4f shell has several states in r²SCAN, and a calculation can end in one that is up to 0.1 eV per atom above the lowest.", "r²SCAN can give a metal moments that are too large, or that the real one lacks, and can choose the wrong order."], "caution": "The crystal's structure or ground state is in some doubt; see the notes after the results.", "values": {"filled_shells": {"Ce 5d": {"electrons_per_atom": 1.9, "centre_eV": -3.27, "lower_mark_eV": -7.6, "upper_mark_eV": -0.5}, "Ce 4f": {"electrons_per_atom": 1.1, "centre_eV": -0.37, "lower_mark_eV": -2.7, "upper_mark_eV": -0.1}, "C 2p": {"electrons_per_atom": 3.0, "centre_eV": -3.82, "lower_mark_eV": null, "upper_mark_eV": -1.0}, "Cl 3p": {"electrons_per_atom": 5.4, "centre_eV": -6.27, "lower_mark_eV": -6.9, "upper_mark_eV": -5.5}}, "states_at_the_fermi_level_per_eV_per_atom": 0.49, "mean_states_per_eV_per_atom_in_ranges_from_the_fermi_level": {"−1.5 to 0 eV": 0.59, "−0.3 to 0 eV": 1.18, "0 to 0.3 eV": 0.33, "0 to 1.5 eV": 1.95}, "shares_at_the_fermi_level_percent": {"Ce 4f": 81, "Ce 5d": 11, "C 2p": 6, "the rest": 1}, "states_at_the_fermi_level_per_eV_per_atom_of_its_element": {"Ce 5d": 0.13, "Ce 4f": 0.99, "C 2p": 0.078, "Cl 3p": 0.011}}, "structure": {"cell": {"a": 14.646, "b": 4.14, "c": 6.605, "beta": 100.94}, "sites": [["Ce", "8f", 0.1504, 0.1921, 0.1502], ["C", "8f", 0.2217, 0.3677, 0.5279], ["Cl", "4e", 0, 0.7063, 0.25]], "relaxed_in": "r²SCAN", "starting_structure": "a calculated one from the Materials Project"}, "ground_state": {"method": "r²SCAN", "program": "our DFT code", "energy_above_hull_meV_per_atom": 0, "magnetic_order": "antiferromagnetic"}, "notes_on_the_results": {"notes": ["Part of C 2p lies far down, among the s bands, which pull its lower mark down to −8.5 eV, so that isn't given as a value.", "Within 1.5 eV of the Fermi level the density of states, per eV and atom and averaged over about 0.1 eV, is highest (5.98) at the upper end of that range. Within 1.5 eV of the Fermi level it is lowest (0.33) at −0.90 eV.", "The remaining notes are on the crystal's structure and ground state.", "One compound that might be among its lowest competing phases, Ce₁₈C₁₈Cl₁₁ (from the Materials Project, space group P-1, with 47 atoms in its primitive cell), went uncalculated, so the energy above the hull may be too low."]}, "run_times": {"this_property": ["Our DFT code, r²SCAN single point with density of states (20 atoms, 150 k-points, 810-point k-mesh for the density of states, spin-polarised): 11 min on 16 vCPUs (AMD EPYC)."]}}